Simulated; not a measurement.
{"formula": "Cu2MgSi4O12", "space_group": "P-1", "property": "orbital make-up of the electronic states", "method": {"name": "r²SCAN, with Löwdin's projections of the states", "program": "our DFT code", "known_error": "In our tests on 61 crystals, our DFT code and VASP agreed within 0.05 eV on a centre and 1 point on a share nine times in ten, but another choice of orbitals often changes a share by 10 to 60% of itself, and typically moves a centre by 0.1 eV, or by 0.3 for an early metal's d and 0.7 for a metal's p."}, "notes": ["Our DFT code projects the states on free atoms' orbitals, made orthogonal by Löwdin's method, and our own script averages over energy, so counts and shares are approximate.", "A shell's centre is the mean energy of the middle 80% of its filled states, over all its element's atoms, and its marks are the means around their 10% and 90% points. Its count includes its share of the bonds, so a formally empty shell has one too.", "What a shell has below the lowest energy that is counted, as in the 2s bands of N, O and F, is left out, so its count can be short.", "Energies are from the valence-band top, and states are counted down to −12 eV. A shell may have gaps between its marks, so its centre is a mean and needn't be a level. Weight in a distant band can pull a mark far out, and the centre too.", "The shares of the highest filled and the lowest empty state are means over any states that are degenerate with them. Those within 0.3 eV can differ, since a flatter band nearby can outweigh that state.", "The rest of the states lies in shells that aren't named, such as most elements' outer s, or in no orbital, as between the atoms. Most metals' empty p shells aren't projected on, so their neighbours' counts and shares take in part of that weight.", "The remaining notes are on the crystal's structure and ground state.", "In our tests on oxides and fluorides of Cu or Ag that is beyond divalent, the gap in r²SCAN was typically 45 to 65% narrower than HSE06's, which may itself be too wide."], "structure": {"cell": {"a": 5.253, "b": 5.651, "c": 7.138, "alpha": 83.54, "beta": 81.29, "gamma": 84.2}, "sites": [["Cu", "2i", 0.4899, 0.1773, 0.8139], ["Mg", "1a", 0, 0, 0], ["Si", "2i", 0.2277, 0.4121, 0.1978], ["Si", "2i", 0.2939, 0.7911, 0.6174], ["O", "2i", 0.0576, 0.6212, 0.6873], ["O", "2i", 0.2366, 0.0127, 0.7515], ["O", "2i", 0.2513, 0.686, 0.0989], ["O", "2i", 0.2675, 0.2188, 0.0387], ["O", "2i", 0.2987, 0.8943, 0.3977], ["O", "2i", 0.4453, 0.3728, 0.3394]], "relaxed_in": "r²SCAN", "starting_structure": "a calculated one from the Materials Project"}, "values": {"filled_shells": {"Cu 3d": {"electrons_per_atom": 9.0, "centre_eV": -2.57, "lower_mark_eV": -5.2, "upper_mark_eV": -0.6}, "Si 3p": {"electrons_per_atom": 0.9, "centre_eV": -4.63, "lower_mark_eV": -6.8, "upper_mark_eV": -1.7}, "O 2p": {"electrons_per_atom": 5.1, "centre_eV": -2.87, "lower_mark_eV": -6.3, "upper_mark_eV": -0.5}}, "shares_within_0.3_eV_of_the_valence_band_top_percent": {"O 2p": 85, "Cu 3d": 12, "Si 3p": 1, "the rest": 2}, "shares_within_0.3_eV_of_the_conduction_band_bottom_percent": {"O 2p": 51, "Cu 3d": 40, "Si 3p": 2, "the rest": 7}, "shares_of_the_highest_filled_state_percent": {"O 2p": 88, "Cu 3d": 10, "Si 3p": 1, "the rest": 1}, "shares_of_the_lowest_empty_state_percent": {"O 2p": 49, "Cu 3d": 41, "Si 3p": 2, "the rest": 8}}, "ground_state": {"method": "r²SCAN", "program": "our DFT code", "energy_above_hull_meV_per_atom": 65, "magnetic_order": "none"}, "run_times": {"this_property": ["Our DFT code, r²SCAN single point with density of states (19 atoms, 100 k-points, 880-point k-mesh for the density of states): 48 s on 16 vCPUs (AMD EPYC)."]}}